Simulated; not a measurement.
{"formula": "Eu3Sb5O12", "space_group": "I-43m", "property": "orbital make-up of the electronic states", "method": {"name": "r²SCAN, with Löwdin's projections of the states", "program": "our DFT code", "known_error": "In our tests on 61 crystals, our DFT code and VASP agreed within 0.05 eV on a centre and 1 point on a share nine times in ten, but another choice of orbitals often changes a share by 10 to 60% of itself, and typically moves a centre by 0.1 eV, or by 0.3 for an early metal's d and 0.7 for a metal's p."}, "notes": ["Our DFT code projects the states on free atoms' orbitals, made orthogonal by Löwdin's method, and our own script averages over energy, so counts and shares are approximate.", "A shell's centre is the mean energy of the middle 80% of its filled states, over all its element's atoms, and its marks are the means around their 10% and 90% points. Its count includes its share of the bonds, so a formally empty shell has one too.", "What a shell has below the lowest energy that is counted, as in the 2s bands of N, O and F, is left out, so its count can be short.", "Energies are from the valence-band top, and states are counted down to −12 eV, or −17 for Sb 5s. A shell may have gaps between its marks, so its centre is a mean and needn't be a level. Weight in a distant band can pull a mark far out, and the centre too.", "The shares of the highest filled and the lowest empty state are means over any states that are degenerate with them. Those within 0.3 eV can differ, since a flatter band nearby can outweigh that state.", "The rest of the states lies in shells that aren't named, such as most elements' outer s, or in no orbital, as between the atoms. Most metals' empty p shells aren't projected on, so their neighbours' counts and shares take in part of that weight.", "The d shell of Eu is wide enough to take in part of the neighbours' states, so its weight in the filled states can be too high.", "These states are calculated without spin–orbit coupling, which would split Eu 4f and Sb 5p.", "The remaining notes are on the crystal's structure and ground state.", "r²SCAN puts Eu's filled 4f levels too high, which narrows the gap of a compound of divalent Eu or closes it, and its volume can be 5% too small. It also binds trivalent Eu too weakly, by about 0.6 eV for each Eu atom beyond its usual error, in our test against measurement.", "Beside the open 4f shell of trivalent Ce, Eu or Yb, the gap in r²SCAN usually opens at the 4f levels, and was 4 to 8 times too narrow in our tests on five oxides.", "r²SCAN can choose the wrong magnetic order, or give one to a crystal that really has none."], "caution": "The crystal's structure or ground state is in some doubt; see the notes after the results.", "values": {"filled_shells": {"Eu 5d": {"electrons_per_atom": 1.1, "centre_eV": -3.4, "lower_mark_eV": -6.0, "upper_mark_eV": -1.5}, "Eu 4f": {"electrons_per_atom": 6.2, "centre_eV": -1.26, "lower_mark_eV": -2.0, "upper_mark_eV": -0.6}, "Sb 5s": {"electrons_per_atom": 1.5, "centre_eV": -6.12, "lower_mark_eV": -8.9, "upper_mark_eV": -0.4}, "Sb 5p": {"electrons_per_atom": 1.6, "centre_eV": -3.39, "lower_mark_eV": -5.5, "upper_mark_eV": -0.5}, "O 2p": {"electrons_per_atom": 4.9, "centre_eV": -2.89, "lower_mark_eV": -5.7, "upper_mark_eV": -1.1}}, "shares_within_0.3_eV_of_the_valence_band_top_percent": {"O 2p": 49, "Sb 5p": 19, "Sb 5s": 18, "Eu 4f": 10, "Eu 5d": 1, "the rest": 2}, "shares_within_0.3_eV_of_the_conduction_band_bottom_percent": {"Eu 4f": 83, "O 2p": 12, "Sb 5p": 2, "Sb 5s": 1, "the rest": 2}, "shares_of_the_highest_filled_state_percent": {"O 2p": 51, "Sb 5p": 18, "Sb 5s": 17, "Eu 4f": 10, "the rest": 3}, "shares_of_the_lowest_empty_state_percent": {"Eu 4f": 91, "O 2p": 6, "Sb 5s": 1, "the rest": 2}, "other_spins_edge_below_the_valence_band_top_eV": 0.13, "other_spins_edge_above_the_conduction_band_bottom_eV": 3.31, "top_and_bottom_have_opposite_spins": false}, "structure": {"cell": {"a": 10.908}, "sites": [["Eu", "12d", 0.25, 0.5, 0], ["Sb", "8c", 0.245, 0.245, 0.245], ["Sb", "12e", 0.2801, 0, 0], ["O", "24g", 0.0995, 0.0995, 0.392], ["O", "24g", 0.1381, 0.1381, 0.664]], "relaxed_in": "r²SCAN", "starting_structure": "a calculated one from the Materials Project"}, "ground_state": {"method": "r²SCAN", "program": "our DFT code", "energy_above_hull_meV_per_atom": 14, "magnetic_order": "ferromagnetic", "kind_of_order_is_decided_in_this_method": false}, "notes_on_the_results": {"notes": ["The remaining notes are on the crystal's structure and ground state.", "Its Eu has a moment of about 6 μB, which marks it as trivalent, or nearly so. The real trivalent ion has no moment in its ground state, since its orbital moment, which is left out here, cancels its spin. r²SCAN also puts its one empty majority-spin 4f level at or just above the Fermi level, which closes any real gap or makes it far too narrow.", "The magnetic order is undecided, since the lowest states are too close to rank with confidence.", "The ground state's band edges weren't searched for again with spin–orbit coupling, so its gap with that may be too wide."]}, "run_times": {"this_property": ["Our DFT code, r²SCAN single point with density of states (40 atoms, 4×4×4 k-mesh, 8×8×8 k-mesh for the density of states, spin-polarised): 4.7 min on 16 vCPUs (AMD EPYC)."]}}